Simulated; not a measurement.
{"formula": "VCoGa", "space_group": "P6_3/mmc", "property": "magnetic ground state among collinear orders", "method": {"name": "r²SCAN", "program": "dft", "known_error": "On metals of V to Ni other than oxides and halides in our tests, it told rightly whether a magnet has a net moment or is an antiferromagnet in 82 of 96, made strong magnets' net moments 14% too large on average, and gave moments to 13 of 22 that have no magnetic order. Its competing phases and elements may have used any of our builds. Put on one zero, their energies agreed within 0.13 meV per atom in nine of ten, but about one magnetic run in fifty ended in another state."}, "notes": ["The moments are spins alone, and a site's is that within a sphere whose radius is about 0.4 of its atom's shortest bond.", "r²SCAN puts the magnetic metals Cr, Fe and Co too low in energy beside many of their compounds, so one that has been made can seem unstable, most of all where that element is among its competing phases.", "Plain r²SCAN's moments in the antiferromagnetic metals that we tested were about right where the measured ones are large, but 1 to 2 μB too high where those are about 2 μB or less. Plain r²SCAN also gives moments, small or large, to many metals that have no magnetic order."], "caution": "Some of these results are doubtful; see the notes after them.", "structure": {"cell": {"a": 4.148, "c": 4.918}, "sites": [["V", "2a", 0, 0, 0], ["Co", "2c", "1/3", "2/3", 0.25], ["Ga", "2d", "1/3", "2/3", 0.75]], "relaxed_in": "r²SCAN", "starting_structure": "a calculated one from the Alexandria database"}, "values": {"magnetic_order": "antiferromagnetic", "kind_of_order_is_decided_in_this_method": false, "net_moment_μB_per_formula_unit": 0.0, "site_moments_μB": {"Co": [0.62, -0.62]}, "list_of_orders": [{"order": "the ground state's order (spins opposed in all of the Co–Co pairs at 3.42 Å)", "energy_meV_per_magnetic_atom": -2.4}, {"order": "no moments", "energy_meV_per_magnetic_atom": 0}]}, "ground_state": {"method": "r²SCAN", "program": "dft", "energy_above_hull_meV_per_atom": 113}, "notes_on_the_results": {"notes": ["By their coarse meshes of k-points, the list's energies can be several meV off.", "The magnetic order is undecided, since the lowest states are too close to rank with confidence. The values are for one of them. Spins are opposed in all of the Co–Co pairs at 3.43 Å and in none at 4.15 Å. The spins form alternating (001) layers, 2.5 Å apart. DFT often gives a metal weak moments that the real one lacks, so this one's may not be real.", "This is the lowest state found from eight collinear starts. The list's distances and energies, per Co, are from rougher runs with fewer k-points, on the structure relaxed from parallel spins. With the two compared states relaxed and with the full k-points, this state lies 1.9 meV per Co below the state without moments."]}}